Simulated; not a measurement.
{"formula": "Sr4La2Bi3O2", "space_group": "I4/mmm", "property": "electric field gradients and quadrupole couplings", "method": {"name": "r²SCAN+rVV10", "program": "dft", "known_error": "In our tests on 74 crystals, 83 quadrupole couplings of various elements lay typically 10% from the measured ones, and within 25% four times in five, though small ones can be far off."}, "notes": ["The gradients are for atoms at rest. Vzz is the tensor's principal value of largest size. A coupling is the size of eQVzz/h, for the isotope's tabulated quadrupole moment Q (Stone, IAEA, INDC(NDS)-0833, 2021, and for Bi arXiv:2503.19488). A site's number counts its element's sites in the structure's order. The gradients are calculated with harder PAW data than usual, which can change the gradients at elements other than Bi by about a tenth.", "Spin–orbit coupling is left out, which can move the gradients at and beside Bi. In our tests it moved some heavy elements' by next to nothing, and Bi's in Bi₂Se₃ by over half."], "caution": "Some of these results are doubtful; see the notes after them.", "values": {"sites": {"Sr": {"Vzz_1e21_V_per_m2": 4.71, "asymmetry": 0.96, "isotope": "87Sr", "quadrupole_coupling_size_MHz": 34.8, "highest_NQR_line_MHz": 5.33}, "La": {"Vzz_1e21_V_per_m2": -17.2, "asymmetry": 0.0, "isotope": "139La", "quadrupole_coupling_size_MHz": 85.6, "highest_NQR_line_MHz": 18.3}, "Bi1": {"Vzz_1e21_V_per_m2": 3.24, "asymmetry": 0.0, "Vzz_axis": "along c", "isotope": "209Bi", "quadrupole_coupling_size_MHz": 33.1, "highest_NQR_line_MHz": 5.51}, "Bi2": {"Vzz_1e21_V_per_m2": -9.25, "asymmetry": 0.0, "Vzz_axis": "along c (towards a neighbouring La)", "isotope": "209Bi", "quadrupole_coupling_size_MHz": 94.4, "highest_NQR_line_MHz": 15.7}, "O": {"Vzz_1e21_V_per_m2": -1.11, "asymmetry": 0.0, "isotope": "17O", "quadrupole_coupling_size_MHz": 0.689, "highest_NQR_line_MHz": 0.207}}}, "structure": {"cell": {"a": 4.966, "c": 26.746}, "sites": [["Sr", "8g", 0, 0.5, 0.0846], ["La", "4e", 0, 0, 0.3067], ["Bi", "2a", 0, 0, 0], ["Bi", "4e", 0, 0, 0.1792], ["O", "4e", 0, 0, 0.3929]], "relaxed_in": "r²SCAN+rVV10", "starting_structure": "a calculated one from the Alexandria database"}, "ground_state": {"method": "r²SCAN+rVV10", "program": "dft", "energy_above_hull_meV_per_atom": 67, "magnetic_order": "none"}, "notes_on_the_results": {"notes": ["By Löwdin's projections, Bi1's p orbital along the axis of Vzz holds 1.28 electrons, and the two across it 1.35 each on average; Bi2's p orbital along the axis of Vzz holds 1.34 electrons, and the two across it 1.29 each on average. These counts move charge from anions to cations, so they compare only between sites with like neighbours, and to about 0.03 electron. In our tests an imbalance of under 0.2 electron followed the gradient poorly.", "At Sr, La and O, a coarser mesh of k-points may change the gradient by up to a quarter, or by 0.04 × 10²¹ V/m² where it is small.", "Where the asymmetry is near 1, Vzz's sign and axis say little."]}, "run_times": {"this_property": ["r²SCAN+rVV10 single point with electric field gradients (11 atoms, 675 k-points, 800 eV cutoff): 34 s on 16 vCPUs (AMD EPYC).", "r²SCAN+rVV10 single point with electric field gradients (11 atoms, 288 k-points, 800 eV cutoff): 1.7 min on 4 vCPUs (AMD EPYC).", "r²SCAN+rVV10 single point (11 atoms, 288 k-points): 38 s on 4 vCPUs (AMD EPYC).", "Together these used 18 vCPU-minutes."]}}